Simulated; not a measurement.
{"formula": "GaTeCl", "space_group": "Pnnm", "property": "effective masses", "method": {"name": "r²SCAN+rVV10 without spin–orbit coupling or phonons, as the bare bands' conductivity masses, averaged over each edge's carriers at 300 K", "program": "The DFT code and BoltzTraP2 26.3.1", "known_error": "In our tests against HSE06 with spin–orbit coupling, r²SCAN's mean masses were 8% off for the electrons of 12 semiconductors and 13% off for the holes of nine, which were mostly too light."}, "notes": ["The layers lie in the ac plane.", "A carrier's mass is the harmonic mean over directions.", "The distance to the next band is the least at one k-point, among the states within 0.1 eV of the edge.", "Spin–orbit coupling on its heavy atoms can change the masses markedly.", "Coordinates of k are in the reciprocal axes of the conventional cell.", "The remaining notes are on the crystal's structure and ground state.", "The gap in r²SCAN+rVV10 is typically 20 to 30% too narrow, by our tests.", "With spin–orbit coupling a gap in r²SCAN+rVV10 is usually too narrow, so it needn't be nearer the real one than the gap without."], "caution": "The crystal's structure or ground state is in some doubt; see the notes after the results.", "values": {"electron_mass_mₑ": 0.47, "electron_masses_by_direction_mₑ": {"along c": 0.2, "along a": 0.86, "along b": 3.7}, "electron_mass_within_layers_mₑ": 0.33, "electron_density_of_states_mass_mₑ": 1.4, "effective_density_of_conduction_states_at_300_K_per_cm3": 4.3e+19, "conduction_bottom_at": "near k = (0.33, 0, 0)", "distance_to_the_next_conduction_band_eV": 0.0, "hole_mass_mₑ": 0.47, "hole_masses_by_direction_mₑ": {"along c": 0.2, "along a": 0.89, "along b": 2.7}, "hole_mass_within_layers_mₑ": 0.33, "hole_density_of_states_mass_mₑ": 0.72, "effective_density_of_valence_states_at_300_K_per_cm3": 1.5e+19, "valence_top_at": "Γ", "distance_to_the_next_valence_band_eV": 0.0}, "structure": {"cell": {"a": 5.847, "b": 14.401, "c": 4.086}, "sites": [["Ga", "4g", 0.0168, 0.1875, 0], ["Te", "4g", 0.2417, 0.3455, 0], ["Cl", "4g", 0.2622, 0.0727, 0]], "relaxed_in": "r²SCAN+rVV10", "starting_structure": "a measured one from the Crystallography Open Database"}, "ground_state": {"method": "r²SCAN+rVV10", "program": "dft", "energy_above_hull_meV_per_atom": 0, "magnetic_order": "none"}, "notes_on_the_results": {"notes": ["The remaining notes are on the crystal's structure and ground state.", "Learned potentials relaxed some other structures of this formula and put them higher, and DFT didn't calculate them, so one may still be lower."]}, "run_times": {"this_property": ["r²SCAN+rVV10 single point with band energies, 6 runs (12 atoms, 24 k-points): from 8 s (bands at 36 k-points) to 26 s (bands at 320 k-points) on 16 vCPUs (AMD EPYC), summing to 2.0 min.", "BoltzTraP2, band interpolation and Boltzmann transport (12 atoms, 8 bands, 687 irreducible k-points): 15 s on 4 vCPUs (AMD EPYC).", "Together these used 33 vCPU-minutes."]}}